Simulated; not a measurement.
{"formula": "ZrO2", "space_group": "P2_1/c", "property": "point defect", "of": {"defect": "Sc on Zr's site"}, "method": {"name": "r²SCAN supercell at one k-point, searched from several starting structures in PBEsol, corrected for its size, and set against HSE06's band edges, with the energies of the states that are stable or nearly so from a larger supercell of 144 atoms", "program": "VASP 6.6.1, with our DFT code for the band edges and the permittivity, and pydefect 0.10.1 for the correction", "known_error": "Twenty-four acceptors' levels were 0.26 eV from measured ones on average, and mostly too deep, and localised holes were up to 0.8 eV too deep; formation energies were 0.5 eV off for Schottky and Frenkel pairs, nearly all in halides, and a like calculation of neutral oxygen vacancies was 0.8 eV off; those tests had no larger supercell, with which 21 acceptors' error fell from 0.22 to 0.16 eV."}, "notes": ["Charges from +3 to −1 were calculated, in a supercell of 72 atoms whose images lie 9.6 Å apart. There, at one mean-value k-point, away from Γ, VASP relaxed 51 defect structures with PBEsol, and then, with r²SCAN, the best at each charge that the defect held. A relaxation stops, often at its first step in the second functional, once it is predicted to gain under 4 meV more in the first or 8 meV in the second, and that gain is counted. One that runs out of steps may have up to 50 meV left. The size correction (after Kumagai and Oba) uses a static permittivity of 17 to 23 by axis.", "Where Sc has a partly filled d or f shell, its levels are less sure, since r²SCAN misplaces such a shell.", "This Sc has no valence electron left to give once the defect's charge is −1, so at +1 the further holes are on the host's atoms, some of which may have formed a new bond. Only the nearest neighbours are listed, so longer bonds may be left out. HSE06 often makes so wide a gap too narrow, by a few tenths of an eV or, in the widest, by over 2 eV, so levels may lie further from one edge or both than is given, and one just inside the true gap may be missed. The edges' error also passes into the formation energies of charged states, and of those with a shallow or localised carrier.", "The remaining notes are on the crystal's structure and ground state.", "The gap in r²SCAN is typically 20 to 30% too narrow, by our tests."], "structure": {"cell": {"a": 5.154, "b": 5.225, "c": 5.332, "beta": 99.41}, "sites": [["Zr", "4e", 0.2239, 0.0422, 0.2903], ["O", "4e", 0.0503, 0.7427, 0.5222], ["O", "4e", 0.4313, 0.1674, 0.6551]], "relaxed_in": "r²SCAN", "starting_structure": "a measured one from the Crystallography Open Database"}, "values": {"host_band_gap_eV": 5.21, "stable_charges": null, "transition_levels": [{"charges": "0/-1", "above_valence_band_eV": null, "below_conduction_band_eV": null}], "formation_energy_with_fermi_level_at_valence_band_top_eV": {"0": null, "-1": 2.57}, "formation_energy_with_fermi_level_in_mid_gap_eV": -0.03, "growth_for_these_energies": {"favours_the_defect": "most", "chemical_potentials_from_elements_at_0_K_eV": {"Sc": -7.99, "Zr": -9.03}, "in_equilibrium_with": ["O₂ gas at 1000 K and 1 bar", "solid Sc₂O₃ from the Materials Project"]}, "unpaired_electrons": {"0": 1, "-1": 0}}, "ground_state": {"method": "r²SCAN", "program": "our DFT code", "energy_above_hull_meV_per_atom": 0, "magnetic_order": "none"}, "notes_on_the_results": {"notes": ["Aligned by the mean electrostatic potential, HSE06's valence-band top lies 0.70 eV below r²SCAN's, and its conduction-band bottom 0.36 eV above r²SCAN's, whose gap is 4.15 eV with the supercell's settings. Unless it is said below, a deep level stays put while those edges move, so its depth changes by that edge's shift.", "With r²SCAN, VASP also relaxed the states that are stable or nearly so in a larger supercell, of 144 atoms whose images lie 12.5 Å apart, and corrected them likewise. That changed their energies by +0.04 eV at +2, +0.07 eV at +1, +0.01 eV at 0 with the hole trapped and +0.01 eV at −1. The results include those changes, while the structures, the relaxation that follows a capture and any other state's energy are the first cell's. Counting from the valence-band top, the first cell alone gave (+2/+1) at 0.39 eV; (+1/−1) at 0.91 eV. Not all of that is settled.", "At a charge of −1, it has 7 O at 2.06 to 2.33 Å, where Zr had 7 O at 2.05 to 2.27 Å. At a charge of +1, it has 7 O at 2.07 to 2.28 Å, where Zr had 7 O at 2.05 to 2.27 Å, and one O atom has moved 0.9 Å off its site. At a charge of +2, with one unpaired electron and 71% of the atoms' spin on two O, it has 7 O at 2.07 to 2.21 Å, where Zr had 7 O at 2.05 to 2.27 Å, and lies 0.3 Å off the site, and 2 O atoms have moved 0.8 Å off their sites.", "The following capture's numbers are only for information, and aren't settled, since the energy of one of its two charges isn't. At a charge of 0 the defect can capture an electron from the conduction-band bottom, which frees 4.44 eV. The atoms then move, by 2.0 amu^½ Å in mass-weighted distance, and give 1.03 eV to phonons, so the emission peaks at 3.41 eV. Of that relaxation, 0.32 eV is the correction for the cell's size, mostly for the ions' polarisation beyond it. The motion and its forces are only those within the cell. By the forces that set off that motion, the phonons' mean energy is 53 meV, and so the Huang–Rhys factor is 19. That makes the band 0.55 eV wide at half its height in the cold, and 0.63 eV at 300 K. The two states' parabolas cross 2.8 eV up, which is the classical barrier to capture without light. Any error in HSE06's gap passes into these energies. This capture is at the level (0/−1), 0.77 eV above the valence-band top and 4.44 eV below the conduction-band bottom. That isn't among the levels above, since the state at a charge of 0 misses being stable by 0.11 eV where it comes nearest. In that state the hole traps itself. 69% of its orbital is on one O. The O's 2 bonds to Zr, of 2.04 to 2.13 Å, lengthen by 0.12 Å, and its bond to Sc, of 2.06 Å, lengthens by 0.12 Å.", "At a charge of +2 the last hole lies on the host, is repelled by the defect, and is bound by less than the valence-band top moves from r²SCAN to HSE06, so that charge isn't counted. At a charge of +1, but for the move of the valence-band top to HSE06's, holes are bound hardly more deeply than in the perfect crystal, if at all, and may lie on the host. So that charge isn't counted. The charge 0 misses being stable by 0.12 eV. But its hole is taken to move with the valence-band top from r²SCAN to HSE06, which adds 0.70 eV, while those at +1 aren't, in much the same structure. So it may be stable, and its energy and levels aren't settled. Whether a charge more positive than 0 is stable isn't known, since that turns on an energy that this method can't give.", "These numbers aren't settled, and are only for information. The charges that came out stable are +2, +1 and −1. With the Fermi level at the valence-band top, the formation energy came out at 0.40 eV at a charge of +2, 0.81 eV at +1 and 1.81 eV at 0. A localised carrier's energy is from an orbital of the distorted cell without it, and moves with its band edge from r²SCAN to HSE06. Counted from the valence-band top, the runs put the level (+2/+1) at 0.42 eV and the level (+1/−1) at 0.88 eV.", "O₂ is taken as no richer than at 1000 K and 1 bar, and all else is at 0 K. With the Fermi level less than 2.63 eV below the conduction-band bottom its energy is below zero, so it would form until it had pushed the Fermi level back."]}, "run_times": {"this_property": ["Our DFT code, r²SCAN single point (12 atoms, 72 k-points): 8 s on 4 vCPUs (AMD EPYC).", "Our DFT code, HSE06 single point with band energies (12 atoms, 40 k-points, bands at 5 k-points): 29 s on 16 vCPUs (AMD EPYC).", "Our DFT code, r²SCAN single point with band energies (12 atoms, 126 k-points, bands at 4 k-points): 7 s on 4 vCPUs (AMD EPYC).", "Our DFT code, r²SCAN DFPT Γ-point phonons, permittivity and Born charges with their ground state (12 atoms, 72 k-points, further k-points of its own for the field's response): 28 s on 16 vCPUs (Intel Xeon).", "pydefect, finite-size charge corrections, 64 runs: 2 to 4 s each on 4 vCPUs (AMD EPYC), summing to 2.7 min.", "Its runs, timed or not, include those on the perfect crystal, and any on an element, but not those behind its hull of competing phases."]}}